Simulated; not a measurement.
{"series": "Loss of I from SnIZ3 as a radical, in the gas", "what_changes": "the ligand Z, which stays", "about": "These values are gathered from the members' own records, and the series may have further members that aren't given here. A pair of members is compared in the methods that have both. The methods disagree on it if two put it in opposite orders, each by more than any stated margin, and it's otherwise too close to tell if one is within that margin. Signs are counted likewise. A percentage is null where the mean size is within the margin. Agreement between methods doesn't show that they're right.", "quantities": [{"quantity": "the reaction's enthalpy at 298 K, in kJ/mol", "methods_and_checks": ["Single points, in Gaussian bases, on PBE0-D3(BJ) structures, with shared vibrational and spin–orbit terms. CCSD(T) is in a triple-zeta basis, with MP2's correction to quadruple zeta. A member may never have been made. The check that follows covers only the members that are marked as within it. On 36 measured main-group bond enthalpies (nearly all to H, halogens or alkyls, and none of them to Ga or In), ωB97M-V is off by a mean of 10 kJ/mol (3.1%), and passes the marks that were set beforehand."], "members": [{"member": "SnH3I (Z = H)", "note": "It's within the check.", "ωB97M-V": 259.9, "PBE0-D3(BJ)": 269.9, "r²SCAN-D4": 263.2, "ωB97M(2)": 273.3, "CCSD(T)": 269.0}, {"member": "SnMe3I (Z = Me)", "note": "It's within the check.", "ωB97M-V": 285.9, "PBE0-D3(BJ)": 295.0, "r²SCAN-D4": 287.9, "ωB97M(2)": 300.2, "CCSD(T)": 297.1}, {"member": "SnCl3I (Z = Cl)", "note": "It's within the check.", "ωB97M-V": 225.4, "PBE0-D3(BJ)": 232.5, "r²SCAN-D4": 225.1, "ωB97M(2)": 242.6, "CCSD(T)": 239.0}, {"member": "SnI4 (Z = I)", "note": "It's within the check.", "ωB97M-V": 210.1, "PBE0-D3(BJ)": 215.6, "r²SCAN-D4": 205.4, "ωB97M(2)": 227.6, "CCSD(T)": 221.4}], "agreement": {"margin": 4.0, "all methods": {"on_each_member's_sign": {"agree": 4, "disagree": 0}, "on_each_pair's_order": {"agree": 6, "disagree": 0}}, "PBE0-D3(BJ) against ωB97M-V": {"on_each_member's_sign": {"agree": 4, "disagree": 0}, "on_each_pair's_order": {"agree": 6, "disagree": 0}, "mean_difference": 7.93, "mean_absolute_difference_as_percent_of_the_mean_size": 3.2, "mean_absolute_difference_in_changes_between_members_as_percent_of_their_mean_size": 5.9}, "r²SCAN-D4 against ωB97M-V": {"on_each_member's_sign": {"agree": 4, "disagree": 0}, "on_each_pair's_order": {"agree": 6, "disagree": 0}, "mean_difference": 0.075, "mean_absolute_difference_as_percent_of_the_mean_size": 1.0, "mean_absolute_difference_in_changes_between_members_as_percent_of_their_mean_size": 10.0}, "ωB97M(2) against ωB97M-V": {"on_each_member's_sign": {"agree": 4, "disagree": 0}, "on_each_pair's_order": {"agree": 6, "disagree": 0}, "mean_difference": 15.6, "mean_absolute_difference_as_percent_of_the_mean_size": 6.4, "mean_absolute_difference_in_changes_between_members_as_percent_of_their_mean_size": 5.8}, "CCSD(T) against ωB97M-V": {"on_each_member's_sign": {"agree": 4, "disagree": 0}, "on_each_pair's_order": {"agree": 6, "disagree": 0}, "mean_difference": 11.3, "mean_absolute_difference_as_percent_of_the_mean_size": 4.6, "mean_absolute_difference_in_changes_between_members_as_percent_of_their_mean_size": 5.2}}}, {"quantity": "the length of the bond that breaks, in Å", "methods_and_checks": ["Relaxed in PBE0-D3(BJ), in the DFT code. On 33 measured gas-phase bond lengths, PBE0-D3(BJ) is off by a mean of 0.009 Å (0.5%), and passes the marks that were set beforehand."], "members": [{"member": "SnH3I (Z = H)", "PBE0-D3(BJ)": 2.686}, {"member": "SnMe3I (Z = Me)", "PBE0-D3(BJ)": 2.715}, {"member": "SnCl3I (Z = Cl)", "PBE0-D3(BJ)": 2.638}, {"member": "SnI4 (Z = I)", "PBE0-D3(BJ)": 2.667}]}]}